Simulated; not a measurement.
{"formula": "TaVW2", "space_group": "F-43m", "property": "Bader charges", "method": {"name": "r²SCAN, with Bader's analysis of the density", "program": "our DFT code", "known_error": "In our tests on over 100 crystals, our DFT code's and VASP's mean charges of an element differed by 0.01 e in the median, and by about 0.3 e at most, in perchlorates, where our DFT code's match a calculation with all the electrons."}, "notes": ["Sites are numbered by element in the order of the structure's list, and are given only where an element's atoms differ by 0.05 e or more.", "A Bader charge is not an oxidation state: in a salt it's usually smaller, and in an alloy it also counts how the atoms share the space.", "Our own script averages the atoms' charges, and gives any maximum of the density on a bond between two like atoms of a non-metal or metalloid to those atoms.", "Electrons between the atoms, as in an electride, count as an atom's unless the density has a maximum there.", "The values leave out spin–orbit coupling."], "values": {"mean_charges_e": {"Ta": 0.5, "V": 0.71, "W": -0.6}, "charges_of_unlike_sites_e": {"W1": -0.54, "W2": -0.67}, "mean_basin_volumes_Å3": {"Ta": 15.3, "V": 10.8, "W": 18.4}}, "structure": {"cell": {"a": 6.309}, "sites": [["Ta", "4a", 0, 0, 0], ["V", "4c", 0.25, 0.25, 0.25], ["W", "4b", 0.5, 0.5, 0.5], ["W", "4d", 0.75, 0.75, 0.75]], "relaxed_in": "r²SCAN", "starting_structure": "a calculated one from the Open Quantum Materials Database"}, "ground_state": {"method": "r²SCAN", "program": "our DFT code", "energy_above_hull_meV_per_atom": 62, "magnetic_order": "none"}, "run_times": {"this_property": ["Our DFT code, r²SCAN single point with Bader charges (4 atoms, 15×15×15 k-mesh): 21 s on 4 vCPUs (AMD EPYC)."]}}